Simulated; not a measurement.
{"formula": "KLi2UCl6", "space_group": "C2/c", "property": "electric field gradients and quadrupole couplings", "method": {"name": "r²SCAN+U (U = 1 eV on uranium)", "program": "dft", "known_error": "In our tests on 74 crystals, none a known magnet or with a U, 83 quadrupole couplings lay typically 10% from the measured ones, but small ones can be far off, and in four salts with nearly degenerate d orbitals Fe's Mössbauer splittings were mostly 1.6 to 3 times too large."}, "notes": ["The gradients are for atoms at rest. Vzz is the tensor's principal value of largest size. A coupling is the size of eQVzz/h, for the isotope's tabulated quadrupole moment Q (Stone, IAEA, INDC(NDS)-0833, 2021). A site's number counts its element's sites in the structure's order.", "Spin–orbit coupling is left out, which can move the gradients at and beside U. In our tests it moved some heavy elements' by next to nothing, and Bi's in Bi₂Se₃ by over half.", "The gradients are those of the magnetic state, whose order, uneven filling of the orbitals or slight distortion can give a site a gradient or an asymmetry that the structure's symmetry forbids. Where it makes a site's atoms differ, the largest is given. An NQR line leaves out the hyperfine field of that order, which would split it.", "The remaining notes are on the crystal's structure and ground state.", "The ground state's moments on uranium are the spins alone, without the orbital moments that spin–orbit coupling brings. The real moments on uranium, and their order, may be quite different, or they may vanish.", "In our tests on UO₂, CeO₂ and CeF₃, the gap in r²SCAN+U was about 1 to 3 eV too narrow (against the measured gaps in Chen and Kaltsoyannis, J. Phys. Chem. C 126, 11426, 2022; Lukens et al., Chemical Science, 2023; and Itoh et al., Journal of Luminescence, 2009).", "With spin–orbit coupling a gap in r²SCAN+U is usually too narrow, so it needn't be nearer the real one than the gap without.", "r²SCAN+U can choose the wrong magnetic order, or give one to a crystal that really has none."], "caution": "The crystal's structure or ground state is in some doubt; see the notes after the results.", "structure": {"cell": {"a": 14.06, "b": 12.431, "c": 7.858, "beta": 114.87}, "sites": [["K", "4e", 0, 0.0939, 0.25], ["Li", "8f", 0.2017, 0.4292, 0.1403], ["U", "4e", 0, 0.7229, 0.25], ["Cl", "8f", 0.1035, 0.2768, 0.1346], ["Cl", "8f", 0.1164, 0.1081, 0.6926], ["Cl", "8f", 0.1529, 0.4336, 0.8047]], "relaxed_in": "r²SCAN+U (U = 1 eV on uranium)", "starting_structure": "a calculated one from the Alexandria database"}, "values": {"sites": {"K": {"Vzz_1e21_V_per_m2": 1.25, "asymmetry": 0.73, "isotope": "39K", "quadrupole_coupling_size_MHz": 1.83, "highest_NQR_line_MHz": 0.992}, "Li": {"Vzz_1e21_V_per_m2": 0.024, "asymmetry": 0.48, "isotope": "7Li", "quadrupole_coupling_size_MHz": 0.023, "highest_NQR_line_MHz": 0.012}, "U": {"Vzz_1e21_V_per_m2": null}, "Cl1": {"Vzz_1e21_V_per_m2": -2.92, "asymmetry": 0.36, "Vzz_axis": "at 84° to its shortest bond (to Li)", "isotope": "35Cl", "quadrupole_coupling_size_MHz": 5.76, "highest_NQR_line_MHz": 2.94}, "Cl2": {"Vzz_1e21_V_per_m2": 3.69, "asymmetry": 0.41, "Vzz_axis": "at 38° to its shortest bond (to Li)", "isotope": "35Cl", "quadrupole_coupling_size_MHz": 7.29, "highest_NQR_line_MHz": 3.75}, "Cl3": {"Vzz_1e21_V_per_m2": -4.54, "asymmetry": 0.71, "Vzz_axis": "at 79° to its shortest bond (to Li)", "isotope": "35Cl", "quadrupole_coupling_size_MHz": 8.96, "highest_NQR_line_MHz": 4.84}}}, "ground_state": {"method": "r²SCAN+U", "program": "dft", "energy_above_hull_meV_per_atom": 68, "magnetic_order": "ferromagnetic", "kind_of_order_is_decided_in_this_method": false}, "notes_on_the_results": {"notes": ["In 10²¹ V/m², Vzz comes out as −15.2 (asymmetry 0.67) at U. That isn't given as a value, since the f shell may be partly filled, and this calculation can't be relied on for which of its orbitals are filled.", "By Löwdin's projections, Cl1's p orbital along the axis of Vzz holds 1.90 electrons, and the two across it 1.85 each on average; Cl2's p orbital along the axis of Vzz holds 1.82 electrons, and the two across it 1.91 each on average; Cl3's p orbital along the axis of Vzz holds 1.92 electrons, and the two across it 1.85 each on average. These counts move charge from anions to cations, so they compare only between sites with like neighbours, and to about 0.03 electron. In our tests an imbalance of under 0.2 electron followed the gradient poorly.", "The remaining notes are on the crystal's structure and ground state.", "The magnetic order is undecided, since the lowest states are too close to rank with confidence.", "The electrons with a U may settle in several states, and this is the lowest that a search found in this cell."]}, "run_times": {"this_property": ["r²SCAN+U single point with electric field gradients (20 atoms, 75 k-points, spin-polarised): 71 s on 16 vCPUs (Intel Xeon).", "r²SCAN+U single point (20 atoms, 75 k-points, spin-polarised): 99 s on 16 vCPUs (Intel Xeon).", "Together these used 45 vCPU-minutes."]}}